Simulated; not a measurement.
{"formula": "La2FeCrO6", "space_group": "P2_1/c", "property": "lattice thermal conductivity", "of": {"temperature_K": 300}, "method": {"name": "the phonons' Boltzmann equation with three-phonon, four-phonon and isotope scattering but none by spins, and wave-like tunnelling between branches, on forces from r²SCAN+U", "program": "The DFT code, phono3py 4.13 and FourPhonon 1.3, with our own scripts for the force constants", "known_error": "In our test of r²SCAN near 300 K on 44 crystals that are bonded in three dimensions, it lay typically 13% above single crystals' measured values and 50% above polycrystals', and one in ten was off by a factor of 2. None of those was a metal or a magnet, or held hydrogen."}, "notes": ["The crystal is taken as perfectly ordered, and any mixing of its elements on one kind of site, as in a solid solution, would usually lower the conductivity, and greatly if their masses differ widely.", "The conductivity is a mean over directions, for the perfect lattice as it is at 0 K, whether or not that survives to this temperature.", "The force constants were fitted to the forces in 70 randomly displaced supercells, with Born charges found by perturbation theory with PBEsol+U, on the crystal as relaxed in that, with a U of 2.8 eV on Cr and 3.5 eV on Fe.", "The forces are those of the ferrimagnetic state that was calculated, at 0 K. Heat that the spins carry is left out, and so is their scattering of phonons. That scattering would lower the lattice's part, above all where the spins are disordered. In our test at 300 K, MnF₂, MnO and MnTe, and NiO and Fe₂O₃ with a U, came out at 0.7 to 1.4 times their measured conductivities, but Cr₂O₃ at 3.4 times.", "The strongest bonds set the cubic forces' share, which says little of a loosely held atom.", "The carriers' medians are weighted by the heat that each mode carries, and that of the free path needn't be the product of the other two. These medians follow whichever modes still carry the heat, so more scattering can raise them.", "Branches are counted from the lowest at each wavevector.", "The phonons' mesh has 405 wavevectors, and a listed mode's share of the heat is that of all its equivalent wavevectors together. The modes nearest Γ also stand for the longer waves that the mesh misses, so their shares, and those of the lowest frequencies, depend on the mesh.", "Tunnelling between branches is in the conductivity, and is left out of the shares of the heat and of the medians.", "The heat capacity and the diffusivity too are the vibrations' alone.", "Wavevectors q are in the reciprocal axes of the conventional cell.", "The remaining notes are on the crystal's structure and ground state.", "In our tests on oxides, the gap in r²SCAN with a U missed measured ones by 0.5 eV on average, and was about as often too wide as too narrow.", "r²SCAN+U can choose the wrong magnetic order, or give one to a crystal that really has none."], "values": {"conductivity_W_per_m_K": 4.7, "conductivity_by_axis_W_per_m_K": {"a": 5.2, "b": 4.4, "c": 4.7}, "principal_conductivities_W_per_m_K": [4.4, 4.5, 5.2], "isotopically_pure_conductivity_W_per_m_K": 4.7, "conductivity_in_100_nm_grains_W_per_m_K": 3.0, "conductivity_by_axis_within_one_100_nm_grain_W_per_m_K": {"a": 3.2, "b": 2.9, "c": 3.0}, "frequency_below_which_heat_is_carried_in_100_nm_grains_cm-1": {"50%": 68, "90%": 262}, "percent_of_heat_by_the_lowest_three_branches_in_100_nm_grains": 63, "lattice_thermal_diffusivity_mm2_per_s": 1.7, "isochoric_heat_capacity_MJ_per_m3_K": 2.77, "heat_carriers": {"median_free_path_nm": 71, "median_speed_km_per_s": 3.2, "median_lifetime_ps": 16, "percent_of_heat_capacity_that_carries_half_the_heat": 0.3}, "frequency_below_which_heat_is_carried_cm-1": {"50%": 55, "90%": 215}, "percent_of_heat_by_frequency_cm-1": {"0 to 50": 35, "50 to 100": 46, "100 to 150": 5, "150 to 200": 3, "200 to 250": 4, "250 to 300": 3, "over 300": 4}, "percent_of_heat_by_branch": {"1": 26, "2": 27, "3": 24, "4": 1, "5": 3, "6": 2, "7 to 60": 17}, "modes_that_carry_the_most_heat": [{"branch": 3, "at": "q = (1/9, 0, −1/45)", "equivalent_wavevectors": 2, "frequency_cm-1": 53, "speed_km_per_s": 6.5, "lifetime_ps": 37, "percent_of_heat": 5.8}, {"branch": 3, "at": "q = (1/9, 0, −2/9)", "equivalent_wavevectors": 2, "frequency_cm-1": 56, "speed_km_per_s": 6.4, "lifetime_ps": 32, "percent_of_heat": 5.0}, {"branch": 2, "at": "q = (0, 1/9, 0)", "equivalent_wavevectors": 2, "frequency_cm-1": 26, "speed_km_per_s": 3.8, "lifetime_ps": 78, "percent_of_heat": 3.7}, {"branch": 3, "at": "q = (1/9, 1/9, −1/45)", "equivalent_wavevectors": 4, "frequency_cm-1": 66, "speed_km_per_s": 5.7, "lifetime_ps": 15, "percent_of_heat": 3.0}, {"branch": 3, "at": "q = (0, 0, 1/5)", "equivalent_wavevectors": 2, "frequency_cm-1": 55, "speed_km_per_s": 6.1, "lifetime_ps": 19, "percent_of_heat": 2.7}, {"branch": 3, "at": "q = (1/9, 1/9, −2/9)", "equivalent_wavevectors": 4, "frequency_cm-1": 68, "speed_km_per_s": 5.6, "lifetime_ps": 13, "percent_of_heat": 2.6}, {"branch": 1, "at": "q = (0, 0, 1/5)", "equivalent_wavevectors": 2, "frequency_cm-1": 30, "speed_km_per_s": 3.5, "lifetime_ps": 54, "percent_of_heat": 2.5}, {"branch": 1, "at": "q = (1/9, 1/9, −1/45)", "equivalent_wavevectors": 4, "frequency_cm-1": 34, "speed_km_per_s": 3.1, "lifetime_ps": 36, "percent_of_heat": 2.1}], "heat_capacity_weighted_anharmonic_linewidth_percent_of_frequency": 2.5, "cubic_forces_at_classical_thermal_displacements_percent_of_harmonic": 14, "four_phonon_percent_of_heat_carrying_phonons_scattering": 6, "tunnelling_percent_of_conductivity": 10}, "structure": {"cell": {"a": 5.539, "b": 5.546, "c": 9.59, "beta": 125.31}, "sites": [["La", "4e", 0.2438, 0.0298, 0.7501], ["Fe", "2a", 0, 0, 0], ["Cr", "2d", 0.5, 0, 0.5], ["O", "4e", 0.1805, 0.2153, 0.4605], ["O", "4e", 0.2454, 0.7194, 0.4605], ["O", "4e", 0.3262, 0.0137, 0.2522]], "relaxed_in": "r²SCAN+U (U = 2.5 eV on Fe and 1 eV on Cr)", "starting_structure": "a calculated one from the Materials Project"}, "ground_state": {"method": "r²SCAN+U", "program": "dft", "energy_above_hull_meV_per_atom": 9, "magnetic_order": "ferrimagnetic"}, "notes_on_the_results": {"notes": ["The direction of the lowest principal value lies along b.", "The conductivity would be 6% higher without four-phonon scattering, and 1% lower in the relaxation-time approximation.", "Our own correction for the longest sound waves, which phono3py's mesh samples poorly, gives 19% of the conductivity.", "The grains' walls are taken to scatter every phonon. The conductivity in grains includes 0.46 W/(m K) of tunnelling, which was calculated again with the walls' scattering added to the modes' widths. The values by axis within one grain include tunnelling.", "Tunnelling isn't calculated again for the mean values without four-phonon scattering and with one isotope of each element, but is held at 0.46 W/(m K).", "By the fitted force constants, the lowest optical mode at Γ is 83 cm⁻¹, moving the atoms mostly along b, with 86% of its kinetic energy on La and 14% on O; and the lowest mode of the waves that double the cell, at q = (0, 0, 1/2), is 67 cm⁻¹, moving the atoms mostly along b, with 77% of its kinetic energy on La and 13% on O. A mode can be low because its atoms are heavy, so these shares needn't show which atom is held most loosely.", "A separate calculation of its harmonic spectrum, by frozen waves, found no imaginary mode at its own wavevectors."]}, "run_times": {"this_property": ["Drawing of randomly displaced supercells: 2 s on 4 vCPUs (AMD EPYC).", "r²SCAN+U single point, 74 runs (spin-polarised): from 17 s (60 atoms, 6 k-points) to 89 s (100 atoms, 2×2×2 k-mesh) on 16 vCPUs (AMD EPYC), summing to 51 min.", "PBEsol+U single point (20 atoms, 36 k-points, spin-polarised): 18 s on 4 vCPUs (AMD EPYC).", "PBEsol+U single point (20 atoms, 150 k-points, spin-polarised): 13 s on 16 vCPUs (AMD EPYC).", "PBEsol+U relaxation (20 atoms, 36 k-points, spin-polarised, 5 steps): 16 s on 16 vCPUs (AMD EPYC).", "PBEsol+U single point with band energies, 3 runs (20 atoms, 150 k-points, spin-polarised): from 16 s (bands at 17 k-points) to 26 s (bands at 95 k-points) on 16 vCPUs (AMD EPYC), summing to 64 s.", "PBEsol+U DFPT permittivity and Born charges with their ground state (20 atoms, 72 k-points, further k-points of its own for the field's response, spin-polarised): 61 s on 16 vCPUs (AMD EPYC).", "phono3py and FourPhonon, phonon Boltzmann transport with three-phonon scattering and randomly sampled four-phonon processes, after a fit of force constants to given forces (20 atoms, 405 three-phonon q-points): 7.7 min on 16 vCPUs (AMD EPYC).", "Together these used 16 vCPU-hours."]}}